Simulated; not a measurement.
{"formula": "SrPaO2N", "space_group": "I4/mcm", "property": "refractive index and optical absorption", "method": {"name": "r²SCAN with spin–orbit coupling, by independent particles, with the shift that would give HSE06's gap without the coupling, and without excitons, local fields or phonons", "program": "dft", "known_error": "In our tests it missed 15 measured gaps of compounds of Tl, Pb or Bi by 0.4 eV on average, mostly too low, and eight refractive indices were 4% too high."}, "notes": ["Each transition is smeared by 0.1 eV, which limits how well an onset is placed.", "r²SCAN misplaces the f levels of Pa, so the transitions from or to them are unreliable.", "The remaining notes are on the crystal's structure and ground state.", "Few compounds of Pa have been made, so a missing competing phase is likelier than usual.", "Where empty 5f levels set the gap, that in r²SCAN can be far narrower than a hybrid functional's, and we haven't tested it against measurement.", "With spin–orbit coupling a gap in r²SCAN is usually too narrow, so it needn't be nearer the real one than the gap without."], "structure": {"cell": {"a": 6.062, "c": 8.697}, "sites": [["Sr", "4b", 0, 0.5, 0.25], ["Pa", "4c", 0, 0, 0], ["O", "8h", 0.1722, 0.6722, 0], ["N", "4a", 0, 0, 0.25]], "relaxed_in": "r²SCAN", "starting_structure": "a calculated one from the Alexandria database"}, "values": {"refractive_index_at_long_wavelengths": 2.15, "electronic_permittivity": 4.61, "refractive_index_at_589_nm": 2.2, "refractive_index_at_589_nm_by_polarisation": {"across c": 2.09, "along c": 2.42}, "birefringence_at_long_wavelengths": 0.296, "birefringence_at_589_nm": 0.328, "abbe_number": 29, "onset_of_direct_absorption_at_1_per_μm_eV": 4.41, "onset_above_band_gap_eV": 1.18, "onset_of_direct_absorption_at_10_per_μm_eV": 5.09, "direct_absorption_at_589_nm_per_μm": 0, "efficiency_of_an_ideal_solar_cell_0.5_μm_thick_by_direct_absorption_percent": 0.2}, "ground_state": {"method": "r²SCAN", "program": "dft", "energy_above_hull_meV_per_atom": 25, "magnetic_order": "none"}, "notes_on_the_results": {"notes": ["Every transition is moved up by 1.48 eV, which without the coupling would make the least direct gap 3.62 eV, as in HSE06. The coupling narrows r²SCAN's least direct gap by 0.27 eV, to 1.87 eV, which the shift makes 3.35 eV. It narrows r²SCAN's band gap by 0.26 eV, and the same change turns the 3.49 eV in HSE06 into 3.23 eV.", "Direct absorption that is under 1 per μm, but can still matter in a thick piece, begins at the least direct gap of 3.35 eV.", "The polarisations' onsets lie close together: their spread, from where one reaches 1 per μm to where all do, is 0.03 eV.", "Up to 10 eV, the mean ε₂, smoothed by 0.1 eV, has peaks of 7.9 at 6.8 eV and 5.8 at 9.3 eV.", "Without the coupling, by the same functional and shift, absorption would reach 1 per μm at 4.44 eV, which is 0.95 eV above its band gap of 3.49 eV; the spread between polarisations would be 0.18 eV; the index at 589 nm would be 2.21; the Abbe number would be 29.0; a film's efficiency would be 0.0%."]}, "run_times": {"this_property": ["HSE06 single point with band energies (10 atoms, 75 k-points, bands at 6 k-points): 68 s on 16 vCPUs (Intel Xeon).", "r²SCAN+SOC single point with band energies (10 atoms, 75 k-points, with a search for the band edges over many further k-points): 6 s on 16 vCPUs (AMD EPYC).", "r²SCAN+SOC single point with independent-particle optics (10 atoms, 5×5×5 k-mesh, 25×25×25 k-mesh for the optics, 136 empty bands): 32 min on 32 vCPUs (Intel Xeon).", "r²SCAN single point with independent-particle optics (10 atoms, 5×5×5 k-mesh, 25×25×25 k-mesh for the optics, 108 bands): 89 s on 16 vCPUs (Intel Xeon).", "r²SCAN single point with independent-particle optics (10 atoms, 5×5×5 k-mesh, 108 bands, k·p interpolation between the k-points): 78 s on 4 vCPUs (Intel Xeon).", "Together these used 18 vCPU-hours."]}}